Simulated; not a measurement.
{"formula": "Zr3Mn4Ge4", "space_group": "Immm", "property": "orbital make-up of the electronic states", "method": {"name": "r²SCAN, with Löwdin's projections of the states", "program": "our DFT code", "known_error": "In our tests on 61 crystals, our DFT code and VASP agreed within 0.05 eV on a centre and 1 point on a share nine times in ten, but another choice of orbitals often changes a share by 10 to 60% of itself, and typically moves a centre by 0.1 eV, or by 0.3 for an early metal's d and 0.7 for a metal's p."}, "notes": ["Our DFT code projects the states on free atoms' orbitals, made orthogonal by Löwdin's method, and our own script averages over energy, so counts and shares are approximate.", "A shell's centre is the mean energy of the middle 80% of its filled states, over all its element's atoms, and its marks are the means around their 10% and 90% points. Its count includes its share of the bonds, so a formally empty shell has one too.", "Energies are from the Fermi level, and states are counted down to −12 eV, or −17 for Zr 4d, Ge 4s and Ge 4p. A shell may have gaps between its marks, so its centre is a mean and needn't be a level. Weight in a distant band can pull a mark far out, and the centre too.", "Densities of states are of both spins, and are converged to about 5%, except beside narrow peaks and in dips. Those at the Fermi level are averaged over about 0.1 eV, so beside a steep edge they take in its tail.", "The rest of the states lies in shells that aren't named, such as most elements' outer s, or in no orbital, as between the atoms. Most metals' empty p shells aren't projected on, so their neighbours' counts and shares take in part of that weight.", "The remaining notes are on the crystal's structure and ground state.", "r²SCAN can give a metal moments that are too large, or that the real one lacks, and can choose the wrong order.", "r²SCAN's large moments on Mn made several metals' volumes over 5% too large in our tests."], "structure": {"cell": {"a": 3.92, "b": 6.999, "c": 13.369}, "sites": [["Zr", "2a", 0, 0, 0], ["Zr", "4j", 0.5, 0, 0.3779], ["Mn", "8l", 0, 0.3043, 0.3252], ["Ge", "4h", 0, 0.1953, 0.5], ["Ge", "4i", 0, 0, 0.2196]], "relaxed_in": "r²SCAN", "starting_structure": "a calculated one from the Alexandria database"}, "values": {"filled_shells": {"Zr 4d": {"electrons_per_atom": 3.2, "centre_eV": -2.33, "lower_mark_eV": -6.5, "upper_mark_eV": -0.5}, "Mn 3d": {"electrons_per_atom": 5.7, "centre_eV": -2.92, "lower_mark_eV": -4.5, "upper_mark_eV": -0.9}, "Ge 4s": {"electrons_per_atom": 1.4, "centre_eV": -9.56, "lower_mark_eV": -10.7, "upper_mark_eV": -6.1}, "Ge 4p": {"electrons_per_atom": 3.3, "centre_eV": -3.5, "lower_mark_eV": -5.6, "upper_mark_eV": -1.4}}, "states_at_the_fermi_level_per_eV_per_atom": 0.46, "mean_states_per_eV_per_atom_in_ranges_from_the_fermi_level": {"−1.5 to 0 eV": 0.57, "−0.3 to 0 eV": 0.49, "0 to 0.3 eV": 0.47, "0 to 1.5 eV": 0.75}, "shares_at_the_fermi_level_percent": {"Mn 3d": 50, "Zr 4d": 33, "Ge 4p": 8, "Ge 4s": 1, "the rest": 9}, "states_at_the_fermi_level_per_eV_per_atom_of_its_element": {"Zr 4d": 0.55, "Mn 3d": 0.63, "Ge 4s": 0.011, "Ge 4p": 0.1}}, "ground_state": {"method": "r²SCAN", "program": "our DFT code", "energy_above_hull_meV_per_atom": 42, "magnetic_order": "antiferromagnetic"}, "notes_on_the_results": {"notes": ["Within 1.5 eV of the Fermi level the density of states, per eV and atom and averaged over about 0.1 eV, is highest (1.02) at +1.30 eV. Within 1.5 eV of the Fermi level it is lowest (0.41) at +0.10 eV."]}, "run_times": {"this_property": ["Our DFT code, r²SCAN single point with density of states (22 atoms, 135 k-points, 850-point k-mesh for the density of states, spin-polarised): 99 s on 16 vCPUs (AMD EPYC)."]}}